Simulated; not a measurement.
{"material": "amorphous SiO₂/largely crystalline HfO₂ with an oxide layer of 75% Ti and 25% Mg", "family": "dipole layers between amorphous silica and largely crystalline hafnia", "design": {"dopant": "Mg", "codopant": "Ti", "share": 75}, "added_cations_1e14_per_cm2": {"Mg": 1.81, "Ti": 5.44}, "method": "Learned potentials made this structure. NEP89 quenched the two films, and PET-MAD relaxed them, and then, with every mass set to 25 u, melted the middle of the stack at 5000 K, held it at 3200 K for 4.5 ps, cooled it to 1400 K in 9 ps and then to 100 K, and relaxed it. r²SCAN at 500 eV (PAW, Γ point, dipole correction) then relaxed it for up to 12 steps, towards 0.12 eV/Å. Atoms tagged 0 stayed where the potentials put them, and those tagged 2 moved as one body. The undoped stacks' and crystalline oxides' values were calculated beforehand in the DFT code, with the same PAW files. A threshold shift is the vacuum step of a blank, which is the same stack with a layer of HfO₂, less this stack's.", "check_against_measurements": "This method missed its check: for six elements, differences between mean shifts were 0.32 V off, where 0.25 was allowed and predicting no change gives 0.44. That supports a large change's direction, and not its size. The other quantities are unchecked. Measured with Ti alone, in other stacks: about +0.25 V for 1 nm of its oxide (Maeng et al., Applied Physics Letters 96, 082905, 2010).", "limits": "There is no silicon channel, gate metal or fixed charge, and the layer was put at the interface by hand. The potentials have no explicit long-range electrostatics. PET-MAD's energies favour large dipoles more than r²SCAN's do, so it probably exaggerates differences between layers. The slab's free faces can set its gap. The melt's height is fixed by an assumed volume for each oxide, which the added thickness mostly repeats.", "note": "This is one small glass. Its step scatters from glass to glass by 0.6 to 1.2 V, depending on the layer, so only the mean of many is a prediction. A state's shares are as the DFT code divides it among the atoms, and another division would give other shares.", "zero_of_the_shifts": "The blank only adds HfO₂ to HfO₂, which should shift nothing, yet its vacuum step lies 0.26 ± 0.05 V from that of the stack with no layer, for an unknown cause. So the zero of these shifts is unsure by about that much, and those from the blank were mostly more negative than the measured ones. This layer's mean shift is negative from the blank and positive from the stack with no layer, so the calculation doesn't show which way it moves a threshold.", "threshold_shift_of_all_cells_V": {"mean": -0.209, "standard_error": 0.064, "cells": 125, "mean_from_the_stack_with_no_layer": 0.057}, "r2SCAN": {"vacuum_step_hafnia_less_silica_eV": -2.469, "slab_gap_eV": 3.169, "highest_filled_state_shares": {"O": 0.94, "Si": 0.01, "Hf": 0.01, "Ti": 0.04, "Mg": 0.01}, "lowest_empty_state_shares": {"O": 0.21, "Si": 0.0, "Hf": 0.02, "Ti": 0.76, "Mg": 0.0}, "threshold_shift_V": 0.47, "largest_force_left_eV_per_angstrom": 0.286, "dopants": {"Mg": {"effective_coordination_number": 4.58, "oxygen_bond_angstrom": 2.039, "share_of_its_oxygens_on_Si": 0.0, "share_of_its_oxygens_on_Hf": 0.75}, "Ti": {"effective_coordination_number": 4.19, "oxygen_bond_angstrom": 1.846, "share_of_its_oxygens_on_Si": 0.38, "share_of_its_oxygens_on_Hf": 0.48}}, "Si_O_Si_bridges": 42, "oxygens_on_one_Si": 12, "O_O_bonds": 0}, "HSE06_on_that_structure": {"vacuum_step_hafnia_less_silica_eV": -2.6, "slab_gap_eV": 4.416}, "structure_from_the_learned_potentials": {"cell_angstrom": [10.5, 10.5, 29.0], "elements": "O O O O Si O O Si O O O Si O O Si O O Si O O O O O O O O O O Si O Si O Si O O Si O Si O O O O Si O Si O O Si O O Si Si Si O O Si O O O O O Si Si O Si Si O Si Si Si O O O O O O O O O O O Hf Hf O Hf Hf O O O O O O O O O O O O O Hf O Hf O Hf O O O Hf O O O O Hf O O O O O Hf O Hf O Hf Hf Hf Hf Hf Hf Hf Hf O O O Hf Hf O O Hf O O O Hf O Hf Ti O O O O O Ti Ti Mg O O Ti Ti Ti O O O O Mg O O O", "tags": "1011110101001111001100110100100110001000100101010101011100000001010010011121111122212121112221212222221212111222111122121121111121221222222211121111111111111111111111", "positions_angstrom": [[7.98, 1.761, 11.644], [8.316, 8.392, 5.636], [6.71, 3.965, 10.687], [1.295, 1.82, 10.211], [2.633, 1.794, 11.181], [8.712, 7.542, 12.534], [6.318, 6.711, 5.457], [6.517, 6.9, 15.588], [1.421, 1.264, 5.711], [5.214, 10.311, 14.965], [6.534, 1.057, 6.136], [5.37, 5.598, 6.149], [4.072, 9.423, 10.287], [4.533, 5.373, 9.877], [6.628, 0.894, 11.861], [3.897, 1.53, 10.177], [9.181, 1.003, 5.777], [1.27, 0.757, 9.008], [6.716, 8.111, 14.479], [8.28, 4.002, 12.832], [0.269, 9.429, 5.912], [5.67, 9.144, 5.944], [2.094, 9.081, 14.182], [2.988, 7.412, 9.144], [2.613, 5.385, 7.752], [6.668, 6.58, 11.06], [7.86, 4.992, 8.313], [8.038, 2.604, 7.494], [5.72, 5.236, 11.018], [3.978, 0.631, 5.912], [2.709, 4.539, 6.368], [9.168, 6.247, 10.193], [2.66, 8.659, 10.147], [3.137, 3.019, 6.665], [5.168, 0.045, 8.209], [8.206, 8.943, 8.536], [1.498, 9.717, 9.637], [0.126, 0.5, 6.295], [1.202, 4.577, 5.776], [2.591, 0.856, 8.081], [2.546, 0.61, 12.284], [9.595, 8.329, 7.958], [6.825, 8.054, 6.218], [5.075, 4.88, 12.463], [2.78, 1.459, 6.58], [6.238, 0.373, 10.406], [8.992, 4.563, 5.974], [8.171, 7.251, 11.016], [10.44, 6.802, 5.983], [5.462, 1.845, 12.454], [10.389, 5.257, 6.456], [2.873, 8.044, 13.158], [3.793, 6.082, 8.593], [2.299, 0.04, 16.179], [9.248, 3.685, 10.213], [5.735, 9.257, 13.829], [3.939, 5.173, 5.48], [8.042, 10.459, 7.971], [7.034, 8.044, 7.847], [0.086, 0.824, 7.907], [4.993, 6.322, 7.55], [9.786, 8.22, 6.342], [7.77, 4.099, 6.964], [8.144, 8.652, 10.132], [9.235, 4.966, 9.183], [4.786, 0.248, 9.745], [6.305, 4.276, 6.305], [5.329, 0.082, 6.586], [8.087, 3.364, 11.332], [7.97, 1.132, 6.859], [10.423, 5.112, 8.091], [2.313, 8.1, 11.637], [2.367, 2.071, 17.86], [7.488, 0.632, 16.438], [5.697, 7.175, 23.489], [9.831, 7.28, 19.805], [6.181, 2.75, 14.848], [4.901, 3.569, 19.811], [4.542, 0.249, 19.878], [4.565, 7.252, 19.797], [8.46, 1.924, 21.726], [1.74, 8.92, 23.115], [4.326, 0.172, 22.016], [5.273, 7.052, 16.549], [9.573, 3.674, 22.015], [5.684, 5.498, 19.396], [5.738, 5.418, 21.533], [10.306, 9.329, 17.613], [8.666, 3.706, 15.879], [7.35, 5.082, 18.274], [8.139, 7.17, 23.541], [2.887, 0.171, 23.539], [3.211, 5.422, 21.727], [3.395, 2.1, 14.72], [0.446, 7.173, 23.487], [1.848, 3.843, 19.543], [5.697, 3.671, 23.49], [0.489, 8.92, 21.53], [2.888, 3.671, 23.543], [1.739, 5.421, 23.115], [8.138, 0.171, 23.539], [6.992, 8.92, 23.116], [10.213, 6.126, 14.521], [1.74, 1.919, 23.115], [1.869, 0.238, 19.601], [0.488, 5.422, 21.529], [9.849, 0.146, 19.86], [0.768, 8.955, 19.386], [7.023, 7.084, 19.677], [3.21, 1.923, 21.726], [8.462, 8.921, 21.726], [8.459, 5.422, 21.725], [8.447, 6.937, 18.24], [7.133, 0.141, 19.663], [4.125, 5.367, 18.106], [10.148, 8.752, 15.055], [8.138, 3.673, 23.542], [5.738, 1.913, 21.533], [3.588, 7.331, 17.837], [0.487, 1.912, 21.531], [4.367, 3.188, 13.267], [7.739, 8.861, 18.118], [6.99, 1.92, 23.117], [6.078, 8.909, 19.412], [3.292, 0.205, 18.096], [0.693, 5.456, 19.485], [0.821, 2.018, 19.389], [8.872, 3.664, 17.864], [4.325, 3.672, 22.019], [5.922, 1.758, 19.453], [2.888, 7.171, 23.54], [5.738, 8.919, 21.532], [4.712, 9.105, 17.939], [9.576, 0.172, 22.014], [6.99, 5.421, 23.117], [3.21, 8.921, 21.726], [0.447, 3.673, 23.485], [4.325, 7.173, 22.016], [5.698, 0.172, 23.488], [0.446, 0.172, 23.487], [9.804, 3.65, 19.847], [8.619, 0.234, 18.161], [2.243, 8.952, 17.952], [9.576, 7.172, 22.014], [1.21, 9.033, 16.136], [2.868, 3.161, 11.989], [6.615, 5.497, 14.784], [6.715, 10.087, 12.835], [1.832, 4.384, 15.771], [1.987, 7.245, 16.303], [7.562, 3.978, 14.524], [1.483, 5.92, 15.04], [1.713, 2.437, 15.955], [1.897, 6.99, 19.245], [7.584, 2.292, 18.524], [2.293, 0.594, 14.123], [5.932, 1.206, 15.909], [9.088, 7.514, 14.374], [10.086, 1.925, 17.784], [4.996, 1.509, 17.564], [4.454, 8.5, 13.196], [8.075, 7.013, 16.174], [3.396, 3.631, 18.393], [2.628, 6.531, 13.728], [0.841, 1.378, 14.498], [9.967, 5.477, 17.88]]}, "structure_after_r2SCAN": {"cell_angstrom": [10.5, 10.5, 29.0], "elements": "O O O O Si O O Si O O O Si O O Si O O Si O O O O O O O O O O Si O Si O Si O O Si O Si O O O O Si O Si O O Si O O Si Si Si O O Si O O O O O Si Si O Si Si O Si Si Si O O O O O O O O O O O Hf Hf O Hf Hf O O O O O O O O O O O O O Hf O Hf O Hf O O O Hf O O O O Hf O O O O O Hf O Hf O Hf Hf Hf Hf Hf Hf Hf Hf O O O Hf Hf O O Hf O O O Hf O Hf Ti O O O O O Ti Ti Mg O O Ti Ti Ti O O O O Mg O O O", "tags": "1011110101001111001100110100100110001000100101010101011100000001010010011121111122212121112221212222221212111222111122121121111121221222222211121111111111111111111111", "positions_angstrom": [[7.989, 1.901, 11.686], [8.316, 8.392, 5.636], [6.695, 4.017, 10.603], [1.318, 1.902, 10.129], [2.703, 2.002, 11.007], [8.632, 7.584, 12.503], [6.318, 6.711, 5.457], [6.661, 7.281, 15.66], [1.421, 1.264, 5.711], [4.983, 10.78, 14.763], [6.534, 1.057, 6.136], [5.37, 5.598, 6.149], [4.021, 9.545, 10.276], [4.512, 5.39, 9.885], [6.636, 1.031, 11.849], [3.975, 1.682, 10.039], [9.181, 1.003, 5.777], [1.27, 0.757, 9.008], [6.353, 8.563, 14.774], [8.2, 4.297, 12.716], [0.269, 9.429, 5.912], [5.67, 9.144, 5.944], [2.193, 9.397, 14.094], [3.024, 7.446, 9.141], [2.613, 5.385, 7.752], [6.664, 6.666, 10.936], [7.86, 4.992, 8.313], [8.038, 2.604, 7.494], [5.752, 5.316, 10.944], [3.978, 0.631, 5.912], [2.709, 4.539, 6.368], [9.174, 6.265, 10.186], [2.657, 8.707, 10.11], [3.137, 3.019, 6.665], [5.168, 0.045, 8.209], [8.206, 8.943, 8.536], [1.458, 9.731, 9.636], [0.126, 0.5, 6.295], [1.202, 4.577, 5.776], [2.591, 0.856, 8.081], [2.661, 0.874, 12.169], [9.595, 8.329, 7.958], [6.825, 8.054, 6.218], [5.221, 5.053, 12.461], [2.78, 1.459, 6.58], [6.247, 0.423, 10.426], [8.992, 4.563, 5.974], [8.168, 7.29, 10.953], [10.44, 6.802, 5.983], [5.443, 1.972, 12.386], [10.389, 5.257, 6.456], [2.935, 8.316, 13.092], [3.793, 6.082, 8.593], [2.141, 0.542, 15.959], [9.268, 3.707, 10.217], [5.621, 9.613, 13.815], [3.939, 5.173, 5.48], [8.042, 10.459, 7.971], [7.034, 8.044, 7.847], [0.086, 0.824, 7.907], [4.993, 6.322, 7.55], [9.786, 8.22, 6.342], [7.77, 4.099, 6.964], [8.172, 8.71, 10.135], [9.235, 4.966, 9.183], [4.802, 0.326, 9.724], [6.305, 4.276, 6.305], [5.329, 0.082, 6.586], [8.069, 3.479, 11.301], [7.97, 1.132, 6.859], [10.423, 5.112, 8.091], [2.291, 8.19, 11.618], [2.399, 2.516, 17.604], [7.491, 1.042, 16.08], [5.716, 7.736, 23.156], [9.846, 7.824, 19.49], [6.032, 3.183, 14.664], [4.998, 4.15, 19.431], [4.548, 0.816, 19.553], [4.584, 7.786, 19.539], [8.479, 2.484, 21.394], [1.759, 9.481, 22.782], [4.345, 0.733, 21.683], [6.049, 7.372, 17.156], [9.592, 4.234, 21.683], [5.724, 6.045, 18.984], [5.757, 5.979, 21.2], [10.294, 9.877, 17.288], [8.549, 4.195, 15.599], [7.499, 5.49, 18.182], [8.158, 7.73, 23.208], [2.906, 0.732, 23.207], [3.23, 5.983, 21.395], [3.252, 2.531, 14.548], [0.465, 7.734, 23.154], [1.898, 4.411, 19.119], [5.716, 4.232, 23.158], [0.508, 9.48, 21.197], [2.907, 4.232, 23.21], [1.758, 5.982, 22.782], [8.158, 0.732, 23.207], [7.011, 9.481, 22.784], [10.507, 6.315, 14.325], [1.759, 2.48, 22.783], [1.875, 0.76, 19.349], [0.507, 5.983, 21.196], [9.849, 0.721, 19.513], [0.714, 9.542, 19.091], [7.093, 7.614, 19.53], [3.229, 2.484, 21.394], [8.481, 9.482, 21.393], [8.478, 5.983, 21.392], [8.433, 7.414, 18.02], [7.106, 0.642, 19.278], [4.064, 5.948, 17.7], [10.231, 9.069, 14.756], [8.157, 4.234, 23.21], [5.757, 2.474, 21.2], [3.486, 7.863, 17.792], [0.506, 2.473, 21.198], [4.342, 3.381, 13.085], [7.804, 9.343, 17.81], [7.009, 2.48, 22.784], [6.123, 9.369, 19.053], [3.299, 0.712, 17.845], [0.718, 5.976, 19.171], [0.888, 2.568, 19.082], [8.929, 4.166, 17.556], [4.344, 4.233, 21.687], [5.93, 2.323, 19.105], [2.907, 7.732, 23.208], [5.757, 9.48, 21.2], [4.675, 9.574, 17.601], [9.595, 0.733, 21.681], [7.01, 5.982, 22.785], [3.229, 9.482, 21.393], [0.466, 4.234, 23.152], [4.344, 7.734, 21.684], [5.717, 0.733, 23.156], [0.466, 0.732, 23.154], [9.87, 4.174, 19.526], [8.598, 0.73, 17.813], [2.2, 9.481, 17.702], [9.595, 7.733, 21.681], [1.209, 9.448, 15.892], [2.936, 3.426, 11.706], [6.408, 5.927, 14.844], [6.775, 10.295, 12.905], [1.959, 4.68, 15.919], [1.961, 7.63, 16.213], [7.351, 4.437, 14.33], [1.672, 6.214, 15.046], [1.354, 2.716, 15.836], [1.914, 7.566, 19.103], [7.655, 2.748, 18.162], [2.245, 1.013, 13.959], [5.899, 1.6, 15.65], [9.344, 7.664, 14.197], [10.234, 2.502, 17.375], [5.014, 1.973, 17.254], [4.479, 8.824, 13.006], [8.309, 7.352, 15.849], [3.16, 4.286, 17.578], [2.847, 6.826, 13.788], [0.735, 1.766, 14.181], [10.014, 6.0, 17.569]]}, "run_times": ["melt and quench of 2 cells with the learned potential PET-MAD, 64 runs (166 atoms): 2,293 to 5,733 s each on 4 vCPUs (AMD EPYC, Intel Xeon).", "r²SCAN relaxation, 127 runs (166 atoms): 90 to 1,188 s each on 16 vCPUs (AMD EPYC, Intel Xeon).", "HSE06 single point, 4 runs (166 atoms): 429 to 590 s each on 16 vCPUs (AMD EPYC)."]}